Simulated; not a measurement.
{"formula": "Gd0.625Bi0.375VO4", "space_group": "I4_1/amd", "property": "random alloy", "of": {"alloy": "Gd1-xBixVO4", "x": 0.375}, "method": {"name": "r²SCAN on a special quasirandom cell of 96 atoms, at 0 K and without the entropy of mixing; the gap is HSE06's without spin–orbit coupling, from that cell's highest filled level to its lowest empty one", "program": "The DFT code, and icet 4.0 for the arrangement"}, "notes": ["The gap is that of one small arrangement, whose outermost levels may lie on a few atoms, so it can differ in a larger cell.", "In our tests two codes' mixing energies differed by up to 1.3 meV per atom, which here would be 0.03 eV in the interaction parameter.", "r²SCAN can choose the wrong magnetic order for an end member, or give one to a crystal that really has none.", "Spin–orbit coupling is left out, which may narrow the gap.", "The distances are means over each shared site's 8 nearest atoms."], "values": {"band_gap_eV": 4.18, "mixing_energy_meV_per_atom": 1.2, "interaction_parameter_eV_per_shared_site": 0.031, "formation_energy_eV_per_atom": -2.824, "net_spin_moment_μB_per_atom": 0.0, "mean_sizes_of_spin_moments_in_atomic_spheres_μB": {"Gd": 6.88}, "density_g_per_cm3": 5.78, "volume_Å3_per_atom": 13.96, "volume_above_vegards_law_percent": 0.0, "mean_nearest_neighbour_distances_Å": {"Gd–O": 2.41, "Bi–O": 2.44}}, "structure": {"origin_choice": 2, "cell": {"a": 7.249, "c": 6.378}, "sites": [[{"Gd": 0.625, "Bi": 0.375}, "4a", 0, 0.75, 0.125], ["V", "4b", 0, 0.25, 0.375], ["O", "16h", 0, 0.0682, 0.2041]], "relaxed_in": "r²SCAN", "starting_structure": "one between the relaxed GdVO4 and BiVO4, both begun in the structure of GdVO4, which is a measured one from the Crystallography Open Database"}, "ground_state": {"method": "r²SCAN", "program": "dft", "energy_above_hull_meV_per_atom": 1}, "notes_on_the_results": {"notes": ["The cell's spins were started in the antiferromagnetic order that was found for GdVO4. No other start was tried, so a lower state may exist, and a real alloy's spins may be disordered. The mixing energy is taken from each end member's own lowest state, which for BiVO4 has no moments.", "The search for the arrangement kept half of the Bi atoms on the sites of each direction of spin, as a random alloy has them on average. The cell is partly ordered, since its pairs' correlations miss a random alloy's by up to 0.31, so its mixing energy may differ from a random alloy's.", "The structure is the supercell's average, in GdVO4's symmetry, and the atoms lie up to 0.04 Å from its sites. A learned potential took the relaxation's first steps, and DFT finished it.", "The formation energy is relative to rhombohedral Bi, ferromagnetic hcp Gd, bcc V and O₂ molecules."], "on_the_method": {"known_error": "In our tests on 35 oxides of early transition metals to which it gave over 4 eV, HSE06's gap was always wider than the measured one, mostly an edge of absorption, by 1.0 eV on average."}}, "run_times": {"this_property": ["r²SCAN single point, 10 runs (spin-polarised): from 5 s (12 atoms, 4×4×4 k-mesh) to 24 s (12 atoms, 6×6×6 k-mesh) on 4 vCPUs, summing to 2.2 min.", "r²SCAN single point (96 atoms, 3×3×3 k-mesh, spin-polarised): 8.1 min on 16 vCPUs (Intel Xeon).", "r²SCAN relaxation, 2 runs (12 atoms, spin-polarised, 6 steps): 19 s (4×4×4 k-mesh) and 19 s (32 k-points) on 4 vCPUs (Intel Xeon).", "r²SCAN relaxation (96 atoms, 8 k-points, spin-polarised, 5 steps): 2.1 min on 16 vCPUs (Intel Xeon).", "r²SCAN single point with band energies, 3 runs (spin-polarised): from 14 s (12 atoms, 6×6×6 k-mesh, bands at 60 k-points) to 37 min (96 atoms, 3×3×3 k-mesh, bands at 33 k-points) on 16 vCPUs, summing to 46 min.", "r²SCAN single point with band energies (12 atoms, 6×6×6 k-mesh, bands at 4 k-points, spin-polarised): 25 s on 4 vCPUs (Intel Xeon 6975P-C).", "The learned potential PET-OMat, first guess at the structure, which DFT may not use (12 atoms): 9 s on 4 vCPUs (AMD EPYC).", "r²SCAN single point, 3 runs (12 atoms): from 9 s (6×6×6 k-mesh) to 12 s (4×4×4 k-mesh, spin-polarised) on 4 vCPUs (Intel Xeon), summing to 32 s.", "r²SCAN relaxation, 3 runs (12 atoms): from 7 s (32 k-points, 2 steps) to 17 s (45 k-points, 6 steps) on 4 vCPUs (Intel Xeon), summing to 36 s.", "r²SCAN single point with band energies, 3 runs (12 atoms, 4×4×4 k-mesh): from 8 s (bands at 17 k-points) to 18 s (bands at 32 k-points) on 4 vCPUs (Intel Xeon), summing to 39 s.", "The learned potential PET-OMat, relaxations of the shaken end members, with the choice of their supercell (96 atoms): 41 s on 4 vCPUs (AMD EPYC).", "icet and the learned potential PET-OMat, search for a special quasirandom structure, and its relaxation to start DFT from, 2 runs (96 atoms): 34 to 35 s each on 4 vCPUs (AMD EPYC).", "HSE06 single point with band energies (96 atoms, 8 k-points, bands at 1 k-point, spin-polarised): 9.8 min on 32 vCPUs (Intel Xeon).", "Together these used 21 vCPU-hours.", "Its runs, timed or not, include those on its pure end members."]}}